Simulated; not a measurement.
{"formula": "La6PuO12", "space_group": "R-3", "property": "refractive index and optical absorption", "method": {"name": "r²SCAN by independent particles, moved to HSE06's gap, without excitons, local fields, phonons or spin–orbit coupling", "program": "dft", "known_error": "We have no test on magnets, and in our tests on 54 other crystals with direct gaps over 1.2 eV, it missed the refractive index measured below the gap by 3% on average."}, "notes": ["Spin–orbit coupling, which is left out, splits a partly filled f shell, and may change the gap and this spectrum markedly.", "The onsets share the error of HSE06's gap. We have no test on such magnets, and in our tests on four magnetic dioxides of actinides HSE06 missed the measured gap by 0.3 eV on average.", "Coordinates of k are in the reciprocal axes of the conventional cell.", "The remaining notes are on the crystal's structure and ground state.", "A partly filled 5f shell has several states in r²SCAN, and a calculation can end in one that is up to 0.1 eV per atom above the lowest, with another gap and another ranking of the magnetic orders.", "r²SCAN puts the filled 5f levels of plutonium too high and the empty ones too low, so the real gap may be much wider than r²SCAN's, as it was by 1.5 to 2 eV in our tests of three dioxides.", "r²SCAN can choose the wrong magnetic order, or give one to a crystal that really has none."], "caution": "Some of these results are doubtful; see the notes after them.", "values": {"refractive_index_at_long_wavelengths": 2.02, "electronic_permittivity": 4.07, "refractive_index_at_589_nm": 2.07, "refractive_index_at_589_nm_by_polarisation": {"across c": 2.08, "along c": 2.03}, "birefringence_at_long_wavelengths": 0.05, "birefringence_at_589_nm": 0.057, "abbe_number": 26, "onset_of_direct_absorption_at_1_per_μm_eV": 3.57, "onset_above_band_gap_eV": 0.82, "onset_of_direct_absorption_at_10_per_μm_eV": 4.24, "direct_absorption_at_589_nm_per_μm": 0, "efficiency_of_an_ideal_solar_cell_0.5_μm_thick_by_direct_absorption_percent": 1.9}, "structure": {"cell": {"a": 10.445, "c": 10.001}, "sites": [["La", "18f", 0.0445, 0.2538, 0.6466], ["Pu", "3a", 0, 0, 0], ["O", "18f", 0.0356, 0.2262, 0.4033], ["O", "18f", 0.0417, 0.1885, 0.8935]], "relaxed_in": "r²SCAN", "starting_structure": "a calculated one from the Alexandria database"}, "ground_state": {"method": "r²SCAN", "program": "dft", "energy_above_hull_meV_per_atom": 0, "magnetic_order": "ferromagnetic", "kind_of_order_is_decided_in_this_method": false}, "notes_on_the_results": {"notes": ["Every transition is moved up by 1.76 eV, which makes the least direct gap 2.77 eV, as in HSE06. The band gap in HSE06 is 2.75 eV, and without phonons nothing is absorbed between the two.", "The transition across r²SCAN's least direct gap, at the zone-boundary point k = (0.5, 0, 0.5), is forbidden or nearly so: its Kane energy 2|p|²/m is under 0.01 eV. No transition at that point up to 3.0 eV higher has a mean Kane energy of 1 eV.", "Direct absorption that is under 1 per μm, but can still matter in a thick piece, begins at the least direct gap of 2.77 eV.", "Some polarisation reaches 1 per μm at 2.79 eV, but from 2.85 to 3.31 eV none does, and only at 3.61 eV do they all. By axis, it is first reached at 3.57 eV across c and 3.58 eV along c. In between, the strongest absorption falls back to 0.00 per μm, at 3.06 eV.", "Up to 10 eV, the mean ε₂, smoothed by 0.1 eV, has peaks of 1.5 at 5.2 eV and 4.7 at 8.0 eV.", "Sunlight (AM1.5G) offers 3.5 mA/cm² above the band gap of 2.75 eV, of which a film 500 nm thick on a mirror, with no reflection at its front, absorbs 0.9. With only the radiative loss of a perfect absorber with that gap, a film's efficiency would be 1.9%. That is as uncertain as the absorption near the edge.", "The shift exceeds the gap that it corrects, so the strength of the absorption near the edge is uncertain. Where that absorption is strong, the index is uncertain too, even at long wavelengths. In a magnet one shift for all transitions is crude, and those within an ion's own shell, which colour many such crystals, are missing. Its magnetic order, with its orbitals, has less symmetry than the given structure, and so adds to any difference between polarisations. Domains, or warmth, would average that part out. With Pu, spin–orbit coupling could lower the edge by anything from almost nothing to about 1.2 eV, and no value from this spectrum is corrected for that. If p, d or f levels of Pu form a band edge, spin–orbit coupling mixes them, which can brighten a weak or forbidden transition, though not one that parity forbids, and can shrink the spread between polarisations. r²SCAN misplaces the f levels of La and Pu, so the transitions from or to them are unreliable.", "The order of its spins splits polarisations that the given structure makes alike, so the spread of the onsets is unsure, and the birefringence may owe something to that order.", "A weaker band lies below the main absorption, and the onset at 1 per μm may be either's.", "The remaining notes are on the crystal's structure and ground state.", "The ground state's moments on plutonium are the spins alone, without the orbital moments that spin–orbit coupling brings. The real moments on plutonium, and their order, may be quite different, or they may vanish.", "The magnetic order is undecided, since the lowest states are too close to rank with confidence.", "A distortion to a lower symmetry strains the crystal by up to 0.2% and shifts atoms by up to 0.02 Å, which is averaged out in the structure that is given."]}, "run_times": {"this_property": ["HSE06 single point with band energies, 2 runs (19 atoms, 3×3×3 k-mesh, bands at 8 k-points, spin-polarised): 19 to 31 min each on 16 vCPUs (Intel Xeon).", "PBEsol+U single point, 2 runs (19 atoms, 12 k-points, spin-polarised): 18 to 27 s each on 4 vCPUs (Intel Xeon).", "PBEsol+U search for the lowest filling of the orbitals (19 atoms, 12 k-points, spin-polarised, light settings): 2.0 min on 4 vCPUs (Intel Xeon).", "r²SCAN single point with independent-particle optics, 2 runs (19 atoms, 144 k-points, spin-polarised): 2.4 min (1 k-point for the optics, 110 empty bands) and 47 min (148 empty bands, k·p interpolation between the k-points) on 16 vCPUs (Intel Xeon).", "Together these used 27 vCPU-hours."]}}